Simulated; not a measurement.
{"formula": "Be2Si2As3P", "space_group": "C2", "property": "point defect", "of": {"defect": "Al on Be's site"}, "method": {"name": "HSE06 supercell at one k-point, with the atoms held where r²SCAN left them after a search in PBEsol, and corrected for its size", "program": "VASP 6.6.1, with our DFT code for the band gap and the permittivities, and pydefect 0.10.1 for the correction", "known_error": "Twenty donors' levels were 0.13 eV from measured ones on average, but the eight deeper than 0.1 eV were 0.3 off and the worst 1.2."}, "notes": ["Charges from +1 to −1 were calculated, in a supercell of 48 atoms whose images lie 9.9 Å apart. There, at one mean-value k-point, away from Γ, VASP relaxed eleven defect structures with PBEsol, and then, with r²SCAN, the best at each charge that the defect held. A relaxation stops, often at its first step in the second functional, once it is predicted to gain under 4 meV more in the first or 8 meV in the second, and that gain is counted. One that runs out of steps may have up to 50 meV left. The size correction (after Kumagai and Oba) uses a static permittivity of 10.3 to 10.7 by axis.", "Only the nearest neighbours are listed, so longer bonds may be left out.", "A shallow level's depth isn't the hybrid's own, since the model takes its mass and permittivity from the study in r²SCAN.", "The remaining notes are on the crystal's structure and ground state.", "The gap in r²SCAN is typically 20 to 30% too narrow, by our tests."], "caution": "Some of these results are doubtful; see the notes after them.", "structure": {"cell": {"a": 11.766, "b": 5.283, "c": 5.275, "beta": 116.52}, "sites": [["Be", "4c", 0.1219, 0, 0.8638], ["Si", "4c", 0.1232, 0.5138, 0.379], ["As", "2a", 0, 0.2419, 0], ["As", "4c", 0.25, 0.2577, 0.7682], ["P", "2b", 0, 0.7697, 0.5]], "relaxed_in": "r²SCAN", "starting_structure": "a calculated one from the Open Quantum Materials Database"}, "values": {"host_band_gap_eV": 1.6, "stable_charges": [1, 0], "transition_levels": [{"charges": "+1/0", "above_valence_band_eV": 1.55, "below_conduction_band_eV": 0.05, "kind": "shallow donor"}]}, "ground_state": {"method": "r²SCAN", "program": "our DFT code", "energy_above_hull_meV_per_atom": 4, "magnetic_order": "none"}, "notes_on_the_results": {"notes": ["VASP then ran HSE06 on two of the defect's structures and on the perfect cell, with the atoms held. Those are the states that were stable in r²SCAN or might become so, and the hybrid hasn't tested any other charge. The valence-band top is the perfect cell's highest level, moved by r²SCAN's step from its k-point to the true top, and the gap of 1.6 eV is HSE06's by our DFT code.", "As the Fermi level rises through the gap, the defect's charge goes from +1 to 0. (+1/0) is shallow: no deeper state of its electron was found, and a hydrogen-like model with a calculated band mass of 0.42 free-electron masses binds it by roughly 0.052 eV. No negative state was found to be stable in the gap.", "Counting from the valence-band top, the study from r²SCAN's energies, in the same gap, has (+1/0) shallow, about 0.052 eV from the conduction-band bottom by a hydrogen-like model.", "At a charge of +1, it has 1 P at 2.34 Å and 3 As at 2.40 Å, where Be had 1 P at 2.18 Å and 3 As at 2.25 Å.", "In HSE06 some of the charge is in a band at a charge of 0, so that state is left out.", "At a charge of −1 the extra electrons spread widely from each of the search's usual starting structures that settled in PBEsol, whose conduction band lies too low. So four distorted starting structures were relaxed again at a k-point where that band lies 0.67 eV higher. The lowest structure that kept those electrons localised was relaxed in r²SCAN at the usual k-point, and kept them there too.", "These further numbers aren't settled. A state at a charge of 0 isn't counted, since some of the charge is in a band. If it is counted, then by HSE06's own states, at +1 and 0, (+1/0) lies 0.17 eV inside the conduction band. The energy of so spread an electron depends on the cell. At its one k-point, the perfect crystal's lowest empty level lies 0.60 eV above the conduction-band bottom, and the electron gains up to 0.15 eV by exchange with itself."]}, "run_times": {"this_property": ["Our DFT code, r²SCAN single point (8 atoms, 60 k-points): 9 s on 4 vCPUs (AMD EPYC).", "Our DFT code, HSE06 single point with band energies, 2 runs (8 atoms, 5×5×5 k-mesh, bands at 1 k-point): 63 to 67 s each on 16 vCPUs (AMD EPYC).", "Our DFT code, r²SCAN single point with band energies (8 atoms, 128 k-points, bands at 4 k-points): 13 s on 4 vCPUs (AMD EPYC).", "Our DFT code, r²SCAN DFPT Γ-point phonons, permittivity and Born charges with their ground state (8 atoms, 147 k-points, 9×9×9 k-mesh for the density and further k-points of its own for the field's response): 96 s on 16 vCPUs (AMD EPYC).", "pydefect, finite-size charge corrections, 12 runs: 2 to 4 s each on 4 vCPUs, summing to 32 s.", "Its runs, timed or not, include those on the perfect crystal, and the semilocal search for the defect's structures."]}}